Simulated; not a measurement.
{"formula": "Ni7Au2", "space_group": "P-31m", "property": "relaxed structure and formation energy", "method": {"name": "r²SCAN", "program": "our DFT code", "known_error": "On magnetic metals in our tests, it missed measured formation enthalpies by 0.08 eV per atom and volumes by 2% on average. Its competing phases and elements may have used any of our builds. Put on one zero, their energies agreed within 0.13 meV per atom in nine of ten, but about one magnetic run in fifty ended in another state."}, "notes": ["The values with spin–orbit coupling rest on a further run, with no atom moved and the spins started along c. All the others leave it out. In our tests on six compounds, our DFT code and VASP differed by 0.01 eV per atom on average in the coupling's effect on the formation energy.", "The hull is built from a list of measured and predicted phases of these elements, in the same method. Most of those were relaxed by a learned potential and then loosely by DFT, which in a few left the potential's cell as it was.", "In our tests the cohesive energies of 22 transition metals missed by 0.4 eV per atom on average, and a compound carries its elements' errors in proportion.", "The states at the Fermi level are averaged over about 0.1 eV.", "A label such as Ni1 counts that element's sites, in the structure's order.", "The formation energy is relative to ferromagnetic fcc Ni and fcc Au.", "Our list of phases has no other structure of this formula, so none was compared.", "r²SCAN can give a metal moments that are too large, or that the real one lacks, and can choose the wrong order."], "structure": {"cell": {"a": 4.533, "c": 6.23}, "sites": [["Ni", "1a", 0, 0, 0], ["Ni", "6k", 0.326, 0, 0.3492], ["Au", "2c", "1/3", "2/3", 0]], "relaxed_in": "r²SCAN", "before_relaxation": {"source": "a guess, made by putting other elements into a known structure and scaling its cell", "space_group": "P-31m", "cell": {"a": 4.434, "c": 6.329}, "sites": [["Ni", "1a", 0, 0, 0], ["Ni", "6k", 0.3343, 0, 0.3244], ["Au", "2c", "1/3", "2/3", 0]]}}, "values": {"formation_energy_eV_per_atom": 0.148, "energy_above_hull_meV_per_atom": 148, "cohesive_energy_eV_per_atom": 4.23, "band_gap_eV": 0.0, "states_at_fermi_level_per_eV_per_atom": 1.23, "unenhanced_sommerfeld_coefficient_mJ_per_K2_per_mol_of_atoms": 2.9, "density_g_per_cm3": 12.06, "volume_Å3_per_atom": 12.32, "magnetic_order": "ferromagnetic", "kind_of_order_is_decided_in_this_method": true, "net_moment_μB_per_formula_unit": 5.13, "formation_energy_with_spin_orbit_eV_per_atom": 0.133, "band_gap_with_spin_orbit_eV": 0.0, "states_at_fermi_level_with_spin_orbit_per_eV_per_atom": 1.22, "dimensions_of_bonding": 3, "is_polar": false, "nearest_neighbours_Å": {"Ni–Ni": 2.39, "Ni–Au": 2.62}, "neighbours": {"Ni1": "6 Au at 2.62 Å and 6 Ni at 2.63 Å [cuboctahedron]", "Ni2": "10 Ni at 2.39 to 2.65 Å and 2 Au at 2.66 Å [cuboctahedron]", "Au": "9 Ni (3 at 2.62 and 6 at 2.66 Å) and 3 Au at 2.62 Å [cuboctahedron]"}, "lowest_mixture_of_other_formulas": [{"formula": "Ni", "share_of_atoms": 0.778}, {"formula": "Au", "share_of_atoms": 0.222}], "energy_above_that_mixture_meV_per_atom": 148}, "notes_on_the_results": {"notes": ["DFT reaches this structure both by itself and after a learned potential has taken the relaxation's first steps. No distortion of lower symmetry was looked for, except any that an order of spins or orbitals brings, so the crystal may be unstable against one."]}, "run_times": {"relaxation_and_ground_state": ["The learned potential PET-OMat, first guess at the structure, which DFT may not use (9 atoms): 8 s on 4 vCPUs (AMD EPYC).", "Our DFT code, r²SCAN single point, 13 runs: from 9 s (9 atoms, 294 k-points, light settings) to 90 s (9 atoms, 294 k-points, spin-polarised, light settings) on 4 vCPUs (AMD EPYC), summing to 7.0 min.", "Our DFT code, r²SCAN single point, 4 runs (spin-polarised): from 18 s (9 atoms, 968 k-points) to 2.1 min (36 atoms, 128 k-points, light settings) on 16 vCPUs (AMD EPYC), summing to 3.4 min.", "Our DFT code, r²SCAN relaxation, 6 runs (spin-polarised): from 14 s (9 atoms, 180 k-points, 5 steps) to 51 s (18 atoms, 484 k-points, 4 steps) on 16 vCPUs, summing to 3.0 min.", "Our DFT code, r²SCAN single point with band energies (9 atoms, 968 k-points, bands at 275 k-points, spin-polarised): 31 s on 16 vCPUs (AMD EPYC).", "Our DFT code, r²SCAN single point with density of states (9 atoms, 245 k-points, 1,960-point k-mesh for the density of states, spin-polarised): 19 s on 16 vCPUs (AMD EPYC).", "Our DFT code, r²SCAN+SOC single point with density of states (9 atoms, 245 k-points, 1,960-point k-mesh for the density of states): 64 s on 16 vCPUs (AMD EPYC).", "Together these used 2.7 vCPU-hours."]}}